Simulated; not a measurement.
{"formula": "HfNbP", "space_group": "Pnma", "property": "plasma frequency and Fermi velocity", "method": {"name": "r²SCAN", "program": "The DFT code and BoltzTraP2 26.3.1", "known_error": "In our tests on 28 metals, its plasma frequencies missed the measured ones by 13% in the median and were mostly too high, most of all in the magnets Fe and FeSn, at 1.7 and 2.6 times the measured."}, "notes": ["BoltzTraP2 interpolated the bands from 1218 irreducible k-points. The sums over the Fermi surface are at 300 K, without spin–orbit coupling. The plasma frequency is Drude's, unscreened. All electrons are taken to have one mean free path λ, which isn't calculated. Correlations that make electrons heavier are left out."], "values": {"plasma_frequency_eV": 3.4, "rms_fermi_velocity_1e5_m_per_s": 4.03, "resistivity_times_mean_free_path_1e-16_ohm_m2": 18.6, "lowest_plasma_frequency_eV": 2.95, "highest_plasma_frequency_eV": 3.62, "resistivity_times_mean_free_path_along_best_axis_1e-16_ohm_m2": 16.3, "resistivity_times_mean_free_path_along_worst_axis_1e-16_ohm_m2": 23.8}, "structure": {"cell": {"a": 6.861, "b": 3.528, "c": 8.296}, "sites": [["Hf", "4c", 0.0332, 0.25, 0.1674], ["Nb", "4c", 0.1409, 0.25, 0.5599], ["P", "4c", 0.2624, 0.25, 0.8559]], "relaxed_in": "r²SCAN", "starting_structure": "a calculated one from the Materials Project"}, "ground_state": {"method": "r²SCAN", "program": "dft", "energy_above_hull_meV_per_atom": 0, "magnetic_order": "none"}, "notes_on_the_results": {"notes": ["The plasma frequency is 3.62 eV along a, 3.59 along c and 2.95 along b, with a root mean square of 3.40.", "The resistivity times λ is 16.3 × 10⁻¹⁶ Ω m² along a, 17.3 along c and 23.8 along b, with a harmonic mean of 18.6."]}, "run_times": {"this_property": ["r²SCAN single point with band energies, 7 runs (12 atoms, 240 k-points): from 11 s (bands at 75 k-points) to 41 s (bands at 1,218 k-points) on 16 vCPUs, summing to 2.4 min.", "BoltzTraP2, band interpolation and Boltzmann transport, 4 runs (12 atoms): from 3 s (6 bands, 75 irreducible k-points) to 9 s (7 bands, 1,218 irreducible k-points) on 4 vCPUs (Intel Xeon), summing to 19 s.", "Together these used 39 vCPU-minutes."]}}